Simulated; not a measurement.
{"formula": "Rb2Zn2AsP", "space_group": "P-6m2", "property": "band gap", "method": {"name": "HSE06, without phonons or spin–orbit coupling, but for the values that name the coupling", "program": "dft", "known_error": "In our tests on 150 semiconductors to which it gave 1 to 4 eV, HSE06 missed the measured gap by 0.3 eV on average, and was up to about 1 eV too narrow in ionic ones."}, "notes": ["In our tests on 16 gaps under 4 eV, HSE06 with the coupling was 0.2 eV narrower than measured on average, and it can be 1 eV narrower in an ionic crystal."], "values": {"band_gap_eV": 1.18, "gap_type": "direct", "valence_top_at": "Γ", "conduction_bottom_at": "Γ", "least_direct_gap_eV": 1.18, "band_gap_with_spin_orbit_eV": 1.1}, "structure": {"cell": {"a": 4.144, "c": 10.777}, "sites": [["Rb", "2g", 0, 0, 0.2472], ["Zn", "1c", "1/3", "2/3", 0], ["Zn", "1f", "2/3", "1/3", 0.5], ["As", "1d", "1/3", "2/3", 0.5], ["P", "1e", "2/3", "1/3", 0]], "relaxed_in": "r²SCAN+rVV10", "starting_structure": "a calculated one from the Open Quantum Materials Database"}, "ground_state": {"method": "r²SCAN+rVV10", "program": "dft", "energy_above_hull_meV_per_atom": 7, "band_gap_eV": 0.82, "magnetic_order": "none"}, "notes_on_the_results": {"notes": ["The gap with spin–orbit coupling is HSE06's, less the 0.08 eV that the coupling takes from the gap in r²SCAN on this structure."]}, "run_times": {"this_property": ["HSE06 single point with band energies (6 atoms, 147 k-points, bands at 2 k-points): 36 s on 16 vCPUs (Intel Xeon).", "r²SCAN single point, 2 runs (6 atoms): 12 s (324 k-points) and 13 s (108 k-points) on 4 vCPUs (Intel Xeon).", "r²SCAN single point with band energies, 2 runs (6 atoms, 192 k-points): 11 s (bands at 3 k-points) and 33 s (bands at 87 k-points) on 4 vCPUs (Intel Xeon).", "r²SCAN+SOC single point with band energies (6 atoms, 147 k-points, with a search for the band edges over many further k-points): 14 s on 16 vCPUs (Intel Xeon).", "Together these used 18 vCPU-minutes.", "Of these, the runs added for a study of the band edges with spin–orbit coupling (methods run: r²SCAN, r²SCAN+SOC) used 8.3 vCPU-minutes.", "A calculation may also rest on runs that weren't added for it."]}}